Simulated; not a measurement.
{"formula": "InGa4I5", "space_group": "Immm", "property": "effective masses", "method": {"name": "r²SCAN+rVV10 without spin–orbit coupling or phonons, as the bare bands' conductivity masses, averaged over each edge's carriers at 300 K", "program": "The DFT code and BoltzTraP2 26.3.1", "known_error": "In our tests against HSE06 with spin–orbit coupling, r²SCAN's mean masses were 8% off for the electrons of 12 semiconductors and 13% off for the holes of nine, which were mostly too light."}, "notes": ["A carrier's mass is the harmonic mean over directions.", "The distance to the next band is the least at one k-point, among the states within 0.1 eV of the edge.", "Spin–orbit coupling on its heavy atoms can change the masses markedly.", "Coordinates of k are in the reciprocal axes of the conventional cell.", "The remaining notes are on the crystal's structure and ground state.", "The gap of a halide in r²SCAN+rVV10 is typically 25 to 35% too narrow, by our tests."], "structure": {"cell": {"a": 4.623, "b": 6.585, "c": 23.354}, "sites": [["In", "2a", 0, 0, 0], ["Ga", "4i", 0, 0, 0.2031], ["Ga", "4i", 0, 0, 0.3988], ["I", "2d", 0.5, 0, 0.5], ["I", "4j", 0.5, 0, 0.1074], ["I", "4j", 0.5, 0, 0.3024]], "relaxed_in": "r²SCAN+rVV10", "starting_structure": "a calculated one from the Alexandria database"}, "values": {"electron_mass_mₑ": 0.3, "electron_masses_by_direction_mₑ": {"along c": 0.29, "along b": 0.31, "along a": 0.32}, "electron_density_of_states_mass_mₑ": 0.48, "effective_density_of_conduction_states_at_300_K_per_cm3": 8.3e+18, "conduction_bottom_at": "zone-boundary point k = (0.5, 0.5, 0)", "distance_to_the_next_conduction_band_eV": 0.38, "hole_mass_mₑ": 0.31, "hole_masses_by_direction_mₑ": {"along b": 0.23, "along a": 0.27, "along c": 0.6}, "hole_density_of_states_mass_mₑ": 0.53, "effective_density_of_valence_states_at_300_K_per_cm3": 9.6e+18, "valence_top_at": "zone-boundary point k = (0, 0.5, 0.5)", "distance_to_the_next_valence_band_eV": 0.33}, "ground_state": {"method": "r²SCAN+rVV10", "program": "dft", "energy_above_hull_meV_per_atom": 116, "magnetic_order": "none"}, "run_times": {"this_property": ["r²SCAN+rVV10 single point with band energies, 6 runs (10 atoms, 25 k-points): from 10 s (bands at 40 k-points) to 29 s (bands at 320 k-points) on 16 vCPUs (Intel Xeon), summing to 1.9 min.", "BoltzTraP2, band interpolation and Boltzmann transport (10 atoms, 4 bands, 457 irreducible k-points): 28 s on 4 vCPUs (AMD EPYC).", "Together these used 32 vCPU-minutes."]}}